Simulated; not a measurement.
{"formula": "La(SeO3)F", "space_group": "P2_1/c", "property": "orbital make-up of the electronic states", "method": {"name": "r²SCAN, with Löwdin's projections of the states", "program": "our DFT code", "known_error": "In our tests on 61 crystals, our DFT code and VASP agreed within 0.05 eV on a centre and 1 point on a share nine times in ten, but another choice of orbitals often changes a share by 10 to 60% of itself, and typically moves a centre by 0.1 eV, or by 0.3 for an early metal's d and 0.7 for a metal's p."}, "notes": ["Our DFT code projects the states on free atoms' orbitals, made orthogonal by Löwdin's method, and our own script averages over energy, so counts and shares are approximate.", "A shell's centre is the mean energy of the middle 80% of its filled states, over all its element's atoms, and its marks are the means around their 10% and 90% points. Its count includes its share of the bonds, so a formally empty shell has one too.", "What a shell has below the lowest energy that is counted, as in the 2s bands of N, O and F, is left out, so its count can be short.", "Energies are from the valence-band top, and states are counted down to −12 eV. A shell may have gaps between its marks, so its centre is a mean and needn't be a level. Weight in a distant band can pull a mark far out, and the centre too.", "The shares of the highest filled and the lowest empty state are means over any states that are degenerate with them. Those within 0.3 eV can differ, since a flatter band nearby can outweigh that state.", "The rest of the states lies in shells that aren't named, such as most elements' outer s, or in no orbital, as between the atoms. Most metals' empty p shells aren't projected on, so their neighbours' counts and shares take in part of that weight.", "The d shell of La is wide enough to take in part of the neighbours' states, so its weight in the filled states can be too high.", "The f shell of La is empty in the free atom, so its count is mixed in from other states, and its weight in the filled states depends much on the projection.", "r²SCAN puts the empty f levels of La too low, so their share of the lowest empty states can be too high.", "These states are calculated without spin–orbit coupling, which would split Se 4p.", "The remaining notes are on the crystal's structure and ground state.", "The gap in r²SCAN is typically 20 to 30% too narrow, by our tests."], "caution": "The crystal's structure or ground state is in some doubt; see the notes after the results.", "structure": {"cell": {"a": 18.162, "b": 7.155, "c": 8.483, "beta": 96.87}, "sites": [["La", "4e", 0.046, 0.1736, 0.2004], ["La", "4e", 0.1535, 0.6689, 0.1188], ["La", "4e", 0.4506, 0.6804, 0.1865], ["Se", "4e", 0.196, 0.1744, 0.9765], ["Se", "4e", 0.3024, 0.5962, 0.9082], ["Se", "4e", 0.4004, 0.1792, 0.0212], ["O", "4e", 0.1358, 0.141, 0.4736], ["O", "4e", 0.1532, 0.0184, 0.0892], ["O", "4e", 0.1691, 0.1106, 0.7879], ["O", "4e", 0.2298, 0.7466, 0.8769], ["O", "4e", 0.3026, 0.5696, 0.1068], ["O", "4e", 0.3791, 0.735, 0.9124], ["O", "4e", 0.4225, 0.034, 0.1789], ["O", "4e", 0.4401, 0.0879, 0.8688], ["O", "4e", 0.4665, 0.1493, 0.5649], ["F", "4e", 0.0028, 0.648, 0.5818], ["F", "4e", 0.0361, 0.5051, 0.1506], ["F", "4e", 0.0848, 0.7101, 0.8465]], "relaxed_in": "r²SCAN", "starting_structure": "a calculated one from the Materials Project"}, "values": {"filled_shells": {"La 5d": {"electrons_per_atom": 1.0, "centre_eV": -3.56, "lower_mark_eV": -5.8, "upper_mark_eV": -1.2}, "La 4f": {"electrons_per_atom": 0.2, "centre_eV": -2.63, "lower_mark_eV": -5.0, "upper_mark_eV": -0.9}, "Se 4p": {"electrons_per_atom": 2.1, "centre_eV": -4.74, "lower_mark_eV": -6.2, "upper_mark_eV": -1.2}, "O 2p": {"electrons_per_atom": 4.8, "centre_eV": -2.48, "lower_mark_eV": -5.6, "upper_mark_eV": -0.7}, "F 2p": {"electrons_per_atom": 5.5, "centre_eV": -3.45, "lower_mark_eV": -4.5, "upper_mark_eV": -2.5}}, "shares_within_0.3_eV_of_the_valence_band_top_percent": {"O 2p": 76, "Se 4p": 10, "La 5d": 2, "La 4f": 1, "the rest": 11}, "shares_within_0.3_eV_of_the_conduction_band_bottom_percent": {"Se 4p": 39, "La 4f": 19, "O 2p": 16, "La 5d": 10, "the rest": 15}, "shares_of_the_highest_filled_state_percent": {"O 2p": 76, "Se 4p": 11, "La 5d": 1, "the rest": 11}, "shares_of_the_lowest_empty_state_percent": {"Se 4p": 38, "La 4f": 17, "O 2p": 15, "La 5d": 12, "the rest": 17}}, "ground_state": {"method": "r²SCAN", "program": "our DFT code", "energy_above_hull_meV_per_atom": 4, "magnetic_order": "none"}, "notes_on_the_results": {"notes": ["The remaining notes are on the crystal's structure and ground state.", "Learned potentials relaxed some other structures of this formula and put them higher, and DFT didn't calculate them, so one may still be lower."]}, "run_times": {"this_property": ["Our DFT code, r²SCAN single point with density of states (72 atoms, 36 k-points, 168-point k-mesh for the density of states): 7.5 min on 16 vCPUs (AMD EPYC)."]}}